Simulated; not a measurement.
{"formula": "ZnCr2O7", "space_group": "P2_1", "property": "relaxed structure and formation energy", "method": {"name": "r²SCAN", "program": "dft", "known_error": "On oxides and halides in our tests, it missed measured formation enthalpies by 0.07 eV per atom and volumes by 1% on average. Its competing phases and elements may have used any of our builds. Put on one zero, their energies agreed within 0.13 meV per atom in nine of ten, but about one magnetic run in fifty ended in another state."}, "notes": ["The hull is built from a list of measured and predicted phases of these elements, in the same method. Most of those were relaxed by a learned potential and then loosely by DFT, which in a few left the potential's cell as it was.", "In our tests the cohesive energies of 22 transition metals missed by 0.4 eV per atom on average, and a compound carries its elements' errors in proportion.", "A label such as Cr1 counts that element's sites, in the structure's order.", "The formation energy is relative to hcp Zn, antiferromagnetic bcc Cr and O₂ molecules.", "In a chromate or an alkali metal's vanadate, the gap in r²SCAN can be too wide, as four were by 15 to 23% in our tests."], "caution": "Some of these results are doubtful; see the notes after them.", "structure": {"cell": {"a": 6.344, "b": 8.039, "c": 6.43, "beta": 102.32}, "sites": [["Zn", "2a", -0.0373, 0, 0.3505], ["Cr", "2a", 0.0721, 0.9154, 0.8497], ["Cr", "2a", 0.4414, 0.9986, 0.2565], ["O", "2a", 0.0547, 0.7337, 0.7392], ["O", "2a", 0.0014, 0.0565, 0.668], ["O", "2a", 0.0742, 0.4267, -0.0243], ["O", "2a", 0.2636, 0.9302, 0.3863], ["O", "2a", 0.3234, 0.4094, 0.6625], ["O", "2a", 0.3353, 0.9484, 0.9877], ["O", "2a", 0.4612, 0.1923, 0.2747]], "relaxed_in": "r²SCAN", "before_relaxation": {"source": "a calculated one from the Alexandria database", "space_group": "P2_1", "cell": {"a": 6.071, "b": 8.241, "c": 7.869, "beta": 107.64}, "sites": [["Zn", "2a", 0.0169, 0, 0.3649], ["Cr", "2a", 0.0779, 0.909, 0.7985], ["Cr", "2a", 0.4494, 0.9703, 0.1988], ["O", "2a", 0.0186, 0.7169, 0.7411], ["O", "2a", 0.0913, 0.0173, 0.6233], ["O", "2a", 0.1186, 0.4819, 0.1271], ["O", "2a", 0.2702, 0.8948, 0.3033], ["O", "2a", 0.2851, 0.394, 0.7165], ["O", "2a", 0.3462, 0.9206, 0.9693], ["O", "2a", 0.458, 0.1624, 0.2185]]}}, "values": {"formation_energy_eV_per_atom": -1.686, "energy_above_hull_meV_per_atom": 49, "cohesive_energy_eV_per_atom": 4.52, "band_gap_eV": 2.53, "gap_is_direct": false, "least_direct_gap_eV": 2.62, "density_g_per_cm3": 2.92, "volume_Å3_per_atom": 16.02, "magnetic_order": "none", "dimensions_of_bonding": 3, "is_polar": true, "nearest_neighbours_Å": {"Cr–O": 1.56, "Zn–O": 1.94}, "neighbours": {"Zn": "5 O at 1.94 to 2.14 Å", "Cr1 and Cr2": "4 O at 1.56 to 1.76 Å [CrO₄ tetrahedron, uneven bonds, angles 105 to 112°]", "O1, O2, O3, O4 and O5": "1 Cr at 1.60 to 1.64 Å and 1 Zn at 1.94 to 2.14 Å (Cr–O–Zn 121 to 171°)", "O6": "2 Cr at 1.74 and 1.76 Å (131° apart)", "O7": "1 Cr at 1.56 Å"}, "shortest_distances_of_other_pairs_Å": {"Cr–Cr": 3.19, "Zn–Cr": 3.21}, "lowest_mixture_of_other_formulas": [{"formula": "ZnCrO4", "space_group": "Cmcm", "share_of_atoms": 0.6, "formation_energy_eV_per_atom": -1.774, "structure_is_from": "the Materials Project"}, {"formula": "Cr5O12", "space_group": "Pbcn", "share_of_atoms": 0.34, "formation_energy_eV_per_atom": -1.969, "structure_is_from": "the Materials Project"}, {"formula": "O2", "space_group": "C2/m", "share_of_atoms": 0.06, "formation_energy_eV_per_atom": -0.028, "structure_is_from": "the Materials Project"}], "energy_above_that_mixture_meV_per_atom": 49}, "notes_on_the_results": {"notes": ["DFT reaches this structure both by itself and after a learned potential has taken the relaxation's first steps. No distortion of lower symmetry was looked for, except any that an order of spins or orbitals brings, so the crystal may be unstable against one.", "The crystal's relaxation moved far from the starting structure.", "Through its 5 O, Zn shares corners with 5 Cr. Through its 4 O, Cr1 shares corners with 3 Zn and 1 Cr (Cr–O–Cr 131°). Through its 4 O, Cr2 shares corners with 2 Zn and 1 Cr (Cr–O–Cr 131°).", "Another structure of this formula, one from the Materials Project in space group P2_1 too, lies 3 meV per atom above the crystal, which counts as a tie, and has nearly the same volume.", "No lower state came from starting with parallel or opposed spins.", "The band gap is indirect, from a point near k = (0.49, 0, −0.26) to the zone-boundary point k = (0, 0, 0.5). The least direct gap lies at a point near k = (0.43, 0.02, 0.17). Here k is in the reciprocal axes of the conventional cell."]}, "run_times": {"relaxation_and_ground_state": ["The learned potential PET-OMat, first guess at the structure, which DFT may not use (20 atoms): 9 s on 4 vCPUs (Intel Xeon).", "r²SCAN single point, 3 runs (20 atoms): from 10 s (3×3×3 k-mesh, light settings) to 32 s (24 k-points, spin-polarised) on 4 vCPUs (AMD EPYC), summing to 71 s.", "r²SCAN single point, 7 runs: from 13 s (20 atoms, 48 k-points, spin-polarised, light settings) to 25 s (40 atoms, 30 k-points, spin-polarised, light settings) on 16 vCPUs (AMD EPYC), summing to 2.1 min.", "r²SCAN relaxation, 4 runs (20 atoms): from 7 s (3×3×3 k-mesh, 2 steps) to 23 s (24 k-points, 15 steps) on 16 vCPUs (AMD EPYC), summing to 61 s.", "r²SCAN single point with band energies, 3 runs (20 atoms, 36 k-points): from 11 s (bands at 25 k-points) to 20 s (bands at 77 k-points) on 16 vCPUs (AMD EPYC), summing to 45 s.", "Together these used 67 vCPU-minutes."]}}